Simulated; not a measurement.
{"film": "amorphous Ga–Zn oxide (Ga:Zn = 1:5)", "defect": "one added H", "method": "Plane-wave PAW DFT in VASP 6.6.1, with the potentials In_d, Ga_d_GW, Zn, O and H, at 450 eV, in a periodic amorphous cell of about 72 metal atoms, made self-consistent at the one k-point (¼, ¼, ¼). Each run begins with a rough one in PBEsol, which in a charged cell gives a BRMIX warning, as it starts from neutral atoms. Every run is a single point at a structure that r²SCAN relaxed in our DFT code, in a cell that a learned potential had quenched. A defect's structure is a minimum from a search about one site. It needn't be the lowest there, nor its charge the stable one. The cell has one defect for about 100 O, and a uniform background cancels any charge. Its O are matched to the perfect film's by the least movement, which also names any vacant site, and a distance from the defect is from the nearest of that site and its H. r²SCAN and LAK are meta-GGAs, and HSE06 is a screened hybrid. A shift is a core electron's binding energy, as XPS sees it, less its element's mean in the perfect cell. An initial-state shift has no hole, and is that of the depth of r²SCAN's 1s level, for the metals too. A shift with the hole comes from the cost in total energy of taking an electron from one atom's O 1s, In 3d, Ga 2p or Zn 2p shell and out of the cell, while the valence electrons relax, without spin, and the atoms and the other core electrons are held. That cost less the 1s level's depth is set against its mean over eight O, or two atoms of that metal, drawn at random from the perfect cell, and the difference is added to the initial-state shift. A defect's cell is aligned with the perfect one on the levels of the half of the atoms that lie furthest from the defect. The atoms described are any hydroxyl's O, the nearest metal to any H on metal and, where electrons are trapped, the nearby metal or pair of metals whose spheres gain most s electrons in r²SCAN. Beside an H, those must also match the metals that hold the electrons in our DFT code. If that leaves no O or no metal, the most changed one is added, which is that within 4 Å whose 1s level the defect moves most, up or down. In, Ga and Zn count as bonded to O within 2.65, 2.35 and 2.5 Å, and to H within 2.45, 2.2 and 2.25, and H to O within 1.3.", "film's_making": "The film is modelled by 7 cubic, periodic and stoichiometric cells of 150 atoms, with no surface and no hydrogen of their own. A learned potential cooled each from a melt, at 30 K/ps from 1,900 to 700 K, at no pressure. Most compositions were cooled more slowly, but those like this one then tend to crystallise. 1 more of this film's cells was dropped for beginning to crystallise. r²SCAN relaxed the cells to zero pressure, though a cube keeps a shear stress of about 1 GPa, and aged them: it put a vacancy (neutral, and +2) or a proton at each O, or a hydride beside each metal atom, relaxed, undid that and relaxed again, and kept any form that was over 0.04 eV lower with no O–O or metal–metal bond. A wider search can still find lower ones. A sputtered or ALD film isn't made so, and its structure may differ.", "known_errors": "An initial-state shift can have the wrong sign beside a defect: in our first 450 or so defects, r²SCAN's hole added 0.4 to 1.0 eV at a hydroxyl, and took 0.3 to 1.0 eV from a metal with trapped electrons, 0.2 ± 0.1 from a hydride's metal and 0.1 ± 0.2 from an O beside a vacancy. Beside a charged defect that was alone, with no free carriers, the shifts would be roughly 0.2 eV higher for each positive charge and lower for each negative one, which can be 100% of them, and that isn't added. The few drawn atoms leave the zero of the shifts with a hole unsure by about 0.04 eV, or 8% of a shift of 0.5 eV. In five defects' cells, a cutoff of 600 eV or four k-points moved r²SCAN's shifts by at most 0.01 eV, or 2% of their mean size. Between gases, such shifts were within about 5% of those of PySCF with all electrons, though each metal had only two or three gases. No larger cell was tried, and no second code has repeated a film.", "lab_check": "Against hydroxyls' measured O 1s shifts in eight crystalline hydroxides and oxyhydroxides, r²SCAN's were 14% (0.16 eV) off on average, mostly too small, which passes our bar of 25%. LAK's and HSE06's were 12% off. In amorphous InGaZnO₄, ZnGa₂O₄ and ZnAl₂O₄, seven separations of O 1s from a metal's line, less the same in that metal's own oxide, were 92% (0.23 eV) off in r²SCAN, which misses that bar, though the sources themselves scatter by 0.1 to 0.3 eV. The shifts of metal–metal bonds in GaSe and InSe had the right sign and were 33% too small, but are too few for a test. No shift at a vacancy or a hydride was checked.", "series": "XPS shifts: added H atoms in amorphous Ga–Zn oxide (Ga:Zn = 1:5)", "cell": {"name": "cell 2, site 72", "atoms_with_no_defect": "Ga12 Zn60 O78", "side_Å": 12.43, "film's_density_g/cm³": 5.27}, "charge": "+1", "hydrogen_is": "a hydroxyl", "atoms_within_4_Å_of_the_defect_or_described_below,_by_their_numbers_in_this_cell,_xyz_in_Å": "H 150: 0.00 0.00 0.00; O 123: -0.54 -0.83 0.13; O 94: 0.88 1.47 0.40; Zn 59: 0.28 -1.48 1.74; Zn 63: -0.29 -1.72 -1.72; Zn 23: -2.42 0.02 0.48; Zn 66: -0.17 1.73 2.10; O 100: -0.17 -0.17 -2.76; O 115: 2.26 -0.97 1.42; O 72: -1.93 0.95 2.06; Zn 17: 2.50 0.94 1.39; Ga 11: 0.97 2.70 -0.93; Zn 28: -1.67 0.98 -2.50; Zn 20: 2.81 -1.57 -0.37; O 109: 1.43 -2.57 -1.38; O 122: -3.00 0.95 -1.10; O 88: -0.62 2.73 -1.94; O 139: -0.55 -1.00 3.60; O 74: 1.43 1.31 3.29; O 146: -3.59 -1.50 0.31", "atoms": [{"line": "O 1s of atom 123", "is": "a hydroxyl's O", "neighbours_(and_how_many_O_each_metal_has)": "Zn at 1.92 Å (4 O), Zn at 2.07 Å (4 O), Zn at 2.09 Å (4 O); H at 0.997 Å", "from_the_defect_Å": 1.0, "in_the_perfect_film": "Zn at 1.88 Å (4 O), Zn at 1.95 Å (4 O), Zn at 1.97 Å (4 O), Zn at 2.34 Å (5 O)", "moved_from_there_Å": 0.93, "initial-state_shift_in_r²SCAN_eV": 1.03, "of_which_the_change_from_the_perfect_film_eV": 1.33, "shift_with_the_hole_eV": {"r²SCAN": 1.66, "LAK": 1.79, "HSE06": 1.69}}, {"line": "Zn 2p of atom 63", "is": "the most changed metal within 4 Å", "neighbours": "O at 1.87, 1.94, 2.00 and 2.07 Å; nearest metal Zn at 3.02 Å", "from_the_defect_Å": 2.45, "in_the_perfect_film": "O at 1.87, 1.95, 1.96 and 2.11 Å; nearest metal Zn at 2.83 Å", "moved_from_there_Å": 0.16, "initial-state_shift_in_r²SCAN_eV": -0.14, "of_which_the_change_from_the_perfect_film_eV": 0.39, "shift_with_the_hole_eV": {"r²SCAN": -0.14, "LAK": -0.14, "HSE06": -0.18}}], "other_atoms_within_4_Å": {"columns": "the atom (and its neighbours), its distance from the defect in Å, its initial-state shift in r²SCAN, and the change in that from the perfect film, in eV", "rows": ["O 94 (GaZn2) 1.76 0.23 0.39", "Zn 59 (4 O) 2.30 0.71 0.36", "Zn 23 (4 O) 2.47 -0.28 0.14", "Zn 66 (4 O) 2.73 0.08 0.17", "O 100 (Zn3) 2.77 -0.89 0.05", "O 115 (Zn4) 2.84 0.39 0.04", "O 72 (GaZn2) 2.98 -0.14 0.08", "Zn 17 (4 O) 3.01 0.36 0.13", "Ga 11 (4 O) 3.02 0.38 0.13", "Zn 28 (4 O) 3.17 -0.34 0.04", "Zn 20 (4 O) 3.24 0.29 0.07", "O 109 (Zn4) 3.25 0.28 0.11", "O 122 (Zn4) 3.33 -0.06 0.08", "O 88 (GaZn3) 3.40 0.60 0.06", "O 139 (GaZn3) 3.78 0.56 0.22", "O 74 (GaZn3) 3.82 0.53 0.15", "O 146 (Zn3, was Zn5) 3.90 -0.26 0.10"]}, "initial-state_shifts_in_r²SCAN_of_the_cell's_77_O_other_than_a_hydroxyl's": {"mean_change_from_the_perfect_film_of_the_10_within_4_Å_eV": 0.13, "greatest_eV": {"here": 0.71, "at_the_same_sites_in_the_perfect_film": 0.71}, "number_over_+0.8_eV": {"here": 0, "at_the_same_sites_in_the_perfect_film": 0}}, "rough_addition_to_the_shifts_beside_the_defect_if_it_were_alone,_with_no_background_or_free_carriers,_as_a_point_charge_in_the_film's_calculated_static_permittivity_eV": 0.24, "mean_seconds_for_one_hole_on_16_vCPUs,_with_the_last_two_starting_from_r²SCAN's_orbitals": {"the start in PBEsol": 316, "r²SCAN": 408, "LAK": 466, "HSE06": 2600}, "run_times": ["r²SCAN ground state, with core levels and field gradients, in VASP, 2 runs (150 to 151 atoms): 541 to 870 s each on 16 vCPUs (AMD EPYC).", "single points with a core hole in r²SCAN, then LAK, then HSE06, in VASP, 2 runs (151 atoms): 3,522 to 4,058 s each on 16 vCPUs (AMD EPYC, Intel Xeon).", "LAK ground state, with core levels and field gradients, in VASP (151 atoms): 578 s on 16 vCPUs (AMD EPYC).", "HSE06 ground state, with core levels and field gradients, in VASP (151 atoms): 2,202 s on 16 vCPUs (Intel Xeon)."]}